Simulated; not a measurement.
{"formula": "Nb3VTe8", "space_group": "R-3m", "property": "band gap", "method": {"name": "HSE06, without phonons or spin–orbit coupling", "program": "dft", "known_error": "In our tests HSE06 left no gap in two magnets that are measured to have one of about 1 eV or more."}, "notes": ["The calculation keeps the crystal's symmetry, so it could miss a gap that needs orbitals or charges to order, or atoms to pair.", "The remaining notes are on the crystal's structure and ground state.", "r²SCAN+rVV10 can give a metal moments that are too large, or that the real one lacks, and can choose the wrong order."], "structure": {"cell": {"a": 7.361, "c": 21.163}, "sites": [["Nb", "9d", 0.5, 0, 0.5], ["V", "3b", 0, 0, 0.5], ["Te", "6c", 0, 0, 0.2527], ["Te", "18h", 0.1639, 0.8361, 0.5847]], "relaxed_in": "r²SCAN+rVV10", "starting_structure": "a calculated one from the Alexandria database"}, "values": {"band_gap_eV": 0.0}, "ground_state": {"method": "r²SCAN+rVV10", "program": "dft", "energy_above_hull_meV_per_atom": 43, "band_gap_eV": 0.0, "band_gap_with_spin_orbit_eV": 0.0, "magnetic_order": "antiferromagnetic"}, "run_times": {"this_property": ["HSE06 single point with band energies, 2 runs (24 atoms, 24 k-points, bands at 13 k-points, spin-polarised): 3.7 to 7.8 min each on 32 vCPUs (Intel Xeon).", "PBEsol+U single point, 5 runs (24 atoms, 4 k-points, spin-polarised): 38 s to 2.2 min each on 4 vCPUs (Intel Xeon), summing to 5.7 min.", "PBEsol+U search for the lowest filling of the orbitals (24 atoms, 4 k-points, spin-polarised, light settings): 19 min on 16 vCPUs (Intel Xeon).", "PBEsol+U single point, 3 runs (24 atoms, 4 k-points, spin-polarised): 4.6 to 11 min each on 4 vCPUs (Intel Xeon), summing to 27 min.", "PBEsol+U single point (24 atoms, 4 k-points, spin-polarised): 3.0 min on 16 vCPUs (Intel Xeon).", "Together these used 14 vCPU-hours."]}}